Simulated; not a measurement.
{"material": "amorphous SiO₂/largely crystalline HfO₂ with an oxide layer of In", "family": "dipole layers between amorphous silica and largely crystalline hafnia", "design": {"dopant": "In", "codopant": null, "share": 50}, "added_cations_1e14_per_cm2": {"In": 7.26}, "method": "Learned potentials made this structure. NEP89 quenched the two films, and PET-MAD relaxed them, and then, with every mass set to 25 u, melted the middle of the stack at 5000 K, held it at 3200 K for 4.5 ps, cooled it to 1400 K in 9 ps and then to 100 K, and relaxed it. r²SCAN at 500 eV (PAW, Γ point, dipole correction) then relaxed it for up to 12 steps, towards 0.12 eV/Å. Atoms tagged 0 stayed where the potentials put them, and those tagged 2 moved as one body. The undoped stacks' and crystalline oxides' values were calculated beforehand in the DFT code, with the same PAW files. A threshold shift is the vacuum step of a blank, which is the same stack with a layer of HfO₂, less this stack's.", "check_against_measurements": "This method missed its check: for six elements, differences between mean shifts were 0.32 V off, where 0.25 was allowed and predicting no change gives 0.44. That supports a large change's direction, and not its size. The other quantities are unchecked. No measured shift was compared for In.", "limits": "There is no silicon channel, gate metal or fixed charge, and the layer was put at the interface by hand. The potentials have no explicit long-range electrostatics. PET-MAD's energies favour large dipoles more than r²SCAN's do, so it probably exaggerates differences between layers. The slab's free faces can set its gap. The melt's height is fixed by an assumed volume for each oxide, which the added thickness mostly repeats.", "note": "This is one small glass. Its step scatters from glass to glass by 0.6 to 1.2 V, depending on the layer, so only the mean of many is a prediction. A state's shares are as the DFT code divides it among the atoms, and another division would give other shares.", "zero_of_the_shifts": "The blank only adds HfO₂ to HfO₂, which should shift nothing, yet its vacuum step lies 0.26 ± 0.05 V from that of the stack with no layer, for an unknown cause. So the zero of these shifts is unsure by about that much, and those from the blank were mostly more negative than the measured ones. This layer's mean shift is negative from the blank and positive from the stack with no layer, so the calculation doesn't show which way it moves a threshold.", "threshold_shift_of_all_cells_V": {"mean": -0.026, "standard_error": 0.066, "cells": 124, "mean_from_the_stack_with_no_layer": 0.25}, "r2SCAN": {"vacuum_step_hafnia_less_silica_eV": -1.367, "slab_gap_eV": 2.872, "highest_filled_state_shares": {"O": 0.95, "Si": 0.0, "Hf": 0.05, "In": 0.0}, "lowest_empty_state_shares": {"O": 0.54, "Si": 0.03, "Hf": 0.03, "In": 0.39}, "threshold_shift_V": 0.483, "largest_force_left_eV_per_angstrom": 0.195, "dopants": {"In": {"effective_coordination_number": 4.84, "oxygen_bond_angstrom": 2.136, "share_of_its_oxygens_on_Si": 0.5, "share_of_its_oxygens_on_Hf": 0.63}}, "Si_O_Si_bridges": 40, "oxygens_on_one_Si": 16, "O_O_bonds": 0}, "structure_from_the_learned_potentials": {"cell_angstrom": [10.5, 10.5, 29.0], "elements": "O Si O O O O Si O O O Si O O Si O O Si Si Si O O Si O O O Si Si O Si O O O Si O O Si Si O O Si O Si O Si O O O O Si Si O O Si O O Si O O Si O O O O O O O Si O O O Si O O O Hf O O O O O Hf O O Hf O O Hf O O O Hf O O O Hf O O O Hf O Hf O O O O O O O O O O O Hf O O Hf Hf Hf O O Hf O O Hf Hf Hf Hf Hf Hf Hf O O O Hf Hf Hf O O O O O O Hf O O In In O In In O O O In O O In O In O In O O O", "tags": "01001000101100110111010010110011010010011000100000010010000101110110111111221222111211221221211221211122211212222211212222212122211111112111121211111111111111111111", "positions_angstrom": [[7.891, 5.193, 6.474], [9.353, 2.156, 10.756], [6.822, 0.282, 8.204], [1.609, 0.13, 8.155], [2.127, 1.007, 10.276], [0.536, 1.276, 6.033], [8.693, 3.921, 7.138], [8.406, 7.182, 8.176], [2.599, 9.305, 11.347], [0.491, 7.145, 8.068], [8.659, 4.838, 10.191], [7.922, 1.759, 10.037], [2.058, 3.404, 5.524], [9.74, 7.282, 9.114], [9.705, 6.095, 10.209], [7.006, 9.266, 10.259], [4.563, 2.6, 8.413], [2.221, 7.754, 11.599], [3.46, 7.316, 14.271], [7.122, 4.971, 10.496], [5.439, 8.671, 7.908], [0.903, 8.94, 15.217], [3.94, 5.146, 5.386], [1.858, 6.798, 5.795], [3.816, 5.023, 10.112], [4.308, 0.776, 6.084], [6.283, 6.757, 14.704], [0.815, 7.542, 12.291], [6.03, 9.64, 9.058], [7.02, 7.79, 6.001], [6.793, 5.881, 16.052], [3.78, 0.903, 12.139], [7.302, 1.797, 8.47], [9.562, 8.66, 9.968], [4.41, 7.724, 5.64], [0.564, 7.515, 6.472], [8.315, 8.791, 11.03], [9.622, 7.086, 5.844], [4.414, 2.258, 5.336], [3.382, 3.707, 10.945], [8.807, 9.538, 12.369], [1.221, 1.483, 8.957], [6.127, 2.892, 8.511], [3.434, 6.524, 6.122], [7.651, 7.677, 14.646], [3.928, 3.719, 7.458], [5.436, 10.142, 5.727], [4.317, 1.161, 7.676], [8.194, 6.815, 6.595], [3.628, 3.622, 5.87], [8.135, 2.38, 7.186], [3.424, 7.225, 12.632], [0.884, 2.815, 6.454], [3.536, 6.479, 7.731], [10.263, 1.672, 9.518], [1.424, 10.497, 6.533], [8.848, 4.271, 8.699], [2.868, 0.084, 5.796], [5.616, 8.594, 6.291], [9.327, 3.714, 11.174], [0.703, 9.109, 6.214], [5.971, 5.8, 13.455], [1.817, 3.415, 11.142], [4.698, 10.228, 9.88], [10.112, 3.799, 6.365], [4.053, 2.578, 9.94], [3.684, 6.489, 9.392], [1.507, 2.741, 7.97], [4.986, 7.244, 9.989], [10.305, 7.726, 15.055], [3.401, 0.066, 10.773], [2.347, 7.084, 10.117], [1.465, 6.289, 18.014], [4.549, 1.137, 17.534], [10.084, 0.633, 22.135], [8.336, 10.017, 21.848], [8.566, 0.722, 17.657], [6.584, 9.695, 23.66], [8.335, 7.293, 21.656], [8.332, 2.044, 21.649], [10.387, 4.942, 18.469], [4.735, 6.348, 17.949], [6.542, 1.069, 19.969], [4.833, 8.548, 23.237], [10.147, 6.135, 20.041], [8.856, 8.305, 17.462], [1.333, 8.549, 23.241], [1.332, 4.771, 21.851], [10.009, 1.531, 12.154], [4.833, 10.018, 21.845], [8.333, 3.294, 23.235], [2.391, 8.458, 14.737], [8.334, 4.768, 21.848], [8.45, 5.883, 18.108], [8.324, 7.484, 19.448], [3.084, 2.002, 23.604], [3.088, 7.253, 23.613], [4.95, 7.725, 14.842], [6.583, 5.882, 22.139], [2.99, 1.215, 19.969], [10.098, 3.999, 14.69], [1.41, 3.532, 14.039], [4.831, 4.77, 21.849], [6.58, 7.254, 23.608], [6.582, 2.002, 23.602], [3.1, 6.085, 20.041], [1.666, 3.866, 18.945], [4.83, 7.295, 21.653], [3.206, 8.63, 19.4], [4.831, 2.044, 21.648], [10.08, 2.001, 23.607], [1.333, 10.019, 21.848], [3.083, 0.633, 22.133], [1.33, 7.297, 21.658], [8.931, 2.411, 14.933], [8.281, 1.832, 19.274], [8.335, 8.547, 23.239], [8.776, 6.754, 16.13], [3.082, 9.695, 23.661], [1.33, 2.046, 21.651], [4.832, 3.294, 23.234], [10.085, 9.694, 23.664], [10.081, 7.252, 23.617], [10.108, 9.962, 18.002], [10.083, 5.884, 22.142], [1.146, 2.059, 19.555], [1.332, 3.297, 23.237], [6.585, 0.631, 22.133], [3.082, 5.885, 22.141], [1.572, 7.563, 19.598], [7.176, 3.026, 17.878], [9.751, 3.238, 19.29], [5.337, 2.999, 14.967], [3.174, 5.012, 18.124], [4.913, 7.57, 19.572], [4.786, 1.86, 19.335], [6.582, 4.443, 23.662], [6.615, 6.067, 19.986], [6.644, 8.542, 19.37], [10.069, 4.931, 16.434], [9.161, 5.518, 14.023], [10.082, 4.442, 23.664], [3.499, 3.921, 14.503], [3.081, 4.443, 23.664], [3.976, 3.679, 12.495], [5.028, 1.282, 13.708], [9.46, 7.361, 13.095], [3.166, 5.834, 14.854], [6.419, 4.996, 18.109], [6.008, 6.316, 11.48], [2.985, 3.71, 16.538], [6.895, 0.711, 14.41], [1.105, 1.161, 17.763], [2.786, 1.534, 16.589], [3.045, 1.618, 14.522], [1.002, 9.224, 16.81], [8.987, 0.538, 13.777], [4.662, 3.793, 18.894], [1.708, 1.918, 12.585], [0.33, 10.274, 14.466], [7.048, 2.158, 15.97], [7.889, 7.359, 11.682], [10.282, 8.642, 19.522], [10.031, 0.751, 19.905]]}, "structure_after_r2SCAN": {"cell_angstrom": [10.5, 10.5, 29.0], "elements": "O Si O O O O Si O O O Si O O Si O O Si Si Si O O Si O O O Si Si O Si O O O Si O O Si Si O O Si O Si O Si O O O O Si Si O O Si O O Si O O Si O O O O O O O Si O O O Si O O O Hf O O O O O Hf O O Hf O O Hf O O O Hf O O O Hf O O O Hf O Hf O O O O O O O O O O O Hf O O Hf Hf Hf O O Hf O O Hf Hf Hf Hf Hf Hf Hf O O O Hf Hf Hf O O O O O O Hf O O In In O In In O O O In O O In O In O In O O O", "tags": "01001000101100110111010010110011010010011000100000010010000101110110111111221222111211221221211221211122211212222211212222212122211111112111121211111111111111111111", "positions_angstrom": [[7.891, 5.193, 6.474], [9.359, 2.135, 10.739], [6.822, 0.282, 8.204], [1.609, 0.13, 8.155], [2.095, 1.032, 10.295], [0.536, 1.276, 6.033], [8.693, 3.921, 7.138], [8.406, 7.182, 8.176], [2.617, 9.216, 11.154], [0.491, 7.145, 8.068], [8.697, 4.821, 10.196], [7.912, 1.777, 10.046], [2.058, 3.404, 5.524], [9.74, 7.282, 9.114], [9.717, 6.095, 10.208], [6.989, 9.397, 10.293], [4.563, 2.6, 8.413], [2.138, 7.728, 11.518], [3.291, 7.476, 14.291], [7.169, 4.904, 10.561], [5.439, 8.671, 7.908], [0.738, 8.874, 15.352], [3.94, 5.146, 5.386], [1.858, 6.798, 5.795], [4.007, 5.042, 10.05], [4.308, 0.776, 6.084], [6.088, 6.993, 14.468], [0.68, 7.679, 12.091], [6.03, 9.64, 9.058], [7.02, 7.79, 6.001], [6.572, 6.092, 15.773], [3.76, 0.792, 12.088], [7.302, 1.797, 8.47], [9.546, 8.701, 9.896], [4.41, 7.724, 5.64], [0.564, 7.515, 6.472], [8.318, 8.871, 10.969], [9.622, 7.086, 5.844], [4.414, 2.258, 5.336], [3.424, 3.758, 10.833], [8.837, 9.58, 12.325], [1.221, 1.483, 8.957], [6.127, 2.892, 8.511], [3.434, 6.524, 6.122], [7.489, 7.842, 14.34], [3.928, 3.719, 7.458], [5.436, 10.142, 5.727], [4.317, 1.161, 7.676], [8.194, 6.815, 6.595], [3.628, 3.622, 5.87], [8.135, 2.38, 7.186], [3.159, 7.166, 12.694], [0.884, 2.815, 6.454], [3.536, 6.479, 7.731], [10.248, 1.658, 9.487], [1.424, 10.497, 6.533], [8.848, 4.271, 8.699], [2.868, 0.084, 5.796], [5.616, 8.594, 6.291], [9.386, 3.696, 11.168], [0.703, 9.109, 6.214], [5.664, 5.988, 13.29], [1.847, 3.562, 10.976], [4.679, 10.252, 9.807], [10.112, 3.799, 6.365], [4.045, 2.555, 9.921], [3.693, 6.504, 9.365], [1.507, 2.741, 7.97], [4.928, 7.355, 9.969], [10.291, 7.626, 14.92], [3.39, 0.036, 10.717], [2.313, 6.918, 10.117], [1.225, 6.516, 17.497], [4.608, 1.427, 17.068], [9.866, 0.998, 21.615], [8.119, 10.382, 21.328], [8.257, 1.016, 17.197], [6.367, 10.06, 23.14], [8.118, 7.658, 21.136], [8.114, 2.408, 21.128], [10.223, 5.191, 18.094], [4.517, 6.689, 17.478], [6.344, 1.362, 19.518], [4.616, 8.912, 22.717], [9.972, 6.5, 19.55], [8.641, 8.535, 16.984], [1.115, 8.914, 22.72], [1.115, 5.135, 21.33], [10.024, 1.507, 12.13], [4.616, 10.382, 21.325], [8.115, 3.659, 22.714], [2.213, 8.646, 14.698], [8.116, 5.133, 21.328], [8.258, 6.116, 17.744], [8.097, 7.83, 18.968], [2.867, 2.367, 23.084], [2.87, 7.618, 23.093], [4.791, 7.985, 14.683], [6.366, 6.247, 21.619], [2.829, 1.554, 19.414], [9.91, 4.092, 14.374], [1.295, 3.841, 13.761], [4.614, 5.134, 21.329], [6.363, 7.619, 23.088], [6.365, 2.367, 23.082], [2.847, 6.454, 19.494], [1.5, 4.138, 18.48], [4.612, 7.659, 21.133], [2.983, 8.995, 18.926], [4.614, 2.408, 21.128], [9.862, 2.366, 23.087], [1.115, 10.383, 21.327], [2.865, 0.998, 21.613], [1.112, 7.661, 21.138], [8.746, 2.533, 14.694], [8.087, 2.153, 18.879], [8.117, 8.911, 22.719], [8.572, 6.84, 15.82], [2.864, 10.06, 23.14], [1.112, 2.41, 21.13], [4.614, 3.659, 22.714], [9.868, 10.058, 23.144], [9.863, 7.616, 23.096], [9.841, 10.256, 17.495], [9.865, 6.249, 21.622], [0.964, 2.332, 19.038], [1.114, 3.661, 22.716], [6.368, 0.996, 21.612], [2.864, 6.249, 21.621], [1.307, 7.956, 18.978], [6.945, 3.318, 17.614], [9.598, 3.506, 18.923], [5.195, 3.223, 14.783], [2.953, 5.375, 17.578], [4.662, 7.935, 19.061], [4.644, 2.236, 18.883], [6.365, 4.807, 23.142], [6.379, 6.417, 19.517], [6.415, 8.875, 18.851], [9.841, 4.996, 16.111], [8.869, 5.592, 13.787], [9.865, 4.806, 23.144], [3.348, 4.141, 14.347], [2.864, 4.807, 23.144], [4.025, 3.628, 12.363], [4.983, 1.692, 13.364], [9.407, 7.393, 12.948], [3.068, 6.043, 15.065], [6.18, 5.285, 17.742], [6.032, 6.338, 11.329], [2.815, 3.771, 16.24], [6.715, 0.851, 14.151], [0.931, 1.313, 17.277], [2.724, 1.621, 16.271], [2.874, 1.86, 14.228], [0.956, 9.048, 16.96], [8.82, 0.596, 13.756], [4.444, 4.152, 18.448], [1.67, 2.069, 12.416], [-0.162, 10.239, 15.053], [6.79, 2.152, 15.837], [7.86, 7.417, 11.524], [9.933, 9.006, 19.101], [9.824, 1.039, 19.374]]}, "run_times": ["melt and quench of 2 cells with the learned potential PET-MAD, 64 runs (164 atoms): 2,241 to 4,167 s each on 4 vCPUs (AMD EPYC, Intel Xeon).", "r²SCAN relaxation, 127 runs (164 atoms): 98 to 1,196 s each on 16 vCPUs (AMD EPYC, Intel Xeon).", "HSE06 single point, 4 runs (164 atoms): 420 to 508 s each on 16 vCPUs (AMD EPYC)."]}